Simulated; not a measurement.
{"formula": "CsSc(CO3)2", "space_group": "C2/c", "property": "orbital make-up of the electronic states", "method": {"name": "r²SCAN, with Löwdin's projections of the states", "program": "our DFT code", "known_error": "In our tests on 61 crystals, our DFT code and VASP agreed within 0.05 eV on a centre and 1 point on a share nine times in ten, but another choice of orbitals often changes a share by 10 to 60% of itself, and typically moves a centre by 0.1 eV, or by 0.3 for an early metal's d and 0.7 for a metal's p."}, "notes": ["Our DFT code projects the states on free atoms' orbitals, made orthogonal by Löwdin's method, and our own script averages over energy, so counts and shares are approximate.", "A shell's centre is the mean energy of the middle 80% of its filled states, over all its element's atoms, and its marks are the means around their 10% and 90% points. Its count includes its share of the bonds, so a formally empty shell has one too.", "What a shell has below the lowest energy that is counted, as in the 2s bands of N, O and F, is left out, so its count can be short.", "Energies are from the valence-band top, and states are counted down to −12 eV, or −17 for Cs 5p. A shell may have gaps between its marks, so its centre is a mean and needn't be a level. Weight in a distant band can pull a mark far out, and the centre too.", "The shares of the highest filled and the lowest empty state are means over any states that are degenerate with them. Those within 0.3 eV can differ, since a flatter band nearby can outweigh that state.", "The rest of the states lies in shells that aren't named, such as most elements' outer s, or in no orbital, as between the atoms. Most metals' empty p shells aren't projected on, so their neighbours' counts and shares take in part of that weight.", "The empty d shell of Cs isn't projected on, so the other atoms' shares take in part of that weight.", "The d shell of Sc is wide enough to take in part of the neighbours' states, so its weight in the filled states can be too high.", "These states are calculated without spin–orbit coupling, which would split Cs 5p.", "The remaining notes are on the crystal's structure and ground state.", "The gap in r²SCAN is typically 20 to 30% too narrow, by our tests."], "caution": "The crystal's structure or ground state is in some doubt; see the notes after the results.", "structure": {"cell": {"a": 8.793, "b": 9.453, "c": 7.529, "beta": 113.4}, "sites": [["Cs", "4e", 0, 0.108, 0.25], ["Sc", "4e", 0, 0.6546, 0.25], ["C", "8f", 0.2054, 0.3877, 0.202], ["O", "8f", 0.0899, 0.3439, 0.0456], ["O", "8f", 0.1582, 0.1816, 0.7222], ["O", "8f", 0.1857, 0.5008, 0.7875]], "relaxed_in": "r²SCAN", "starting_structure": "a calculated one from the Alexandria database"}, "values": {"filled_shells": {"Cs 5p": {"electrons_per_atom": 6.0, "centre_eV": -6.19, "lower_mark_eV": -7.0, "upper_mark_eV": -4.8}, "Sc 3d": {"electrons_per_atom": 1.2, "centre_eV": -3.94, "lower_mark_eV": -7.9, "upper_mark_eV": -0.9}, "C 2p": {"electrons_per_atom": 1.4, "centre_eV": -6.04, "lower_mark_eV": -7.0, "upper_mark_eV": -4.9}, "O 2p": {"electrons_per_atom": 4.8, "centre_eV": -3.13, "lower_mark_eV": -7.3, "upper_mark_eV": -0.6}}, "shares_within_0.3_eV_of_the_valence_band_top_percent": {"O 2p": 97, "Sc 3d": 2, "the rest": 1}, "shares_within_0.3_eV_of_the_conduction_band_bottom_percent": {"Sc 3d": 71, "C 2p": 20, "O 2p": 8, "the rest": 1}, "shares_of_the_highest_filled_state_percent": {"O 2p": 99, "the rest": 1}, "shares_of_the_lowest_empty_state_percent": {"Sc 3d": 69, "C 2p": 23, "O 2p": 7, "the rest": 1}}, "ground_state": {"method": "r²SCAN", "program": "our DFT code", "energy_above_hull_meV_per_atom": 20, "magnetic_order": "none"}, "notes_on_the_results": {"notes": ["Cs 5p nowhere holds most of the states, so it has no band of its own.", "The remaining notes are on the crystal's structure and ground state.", "The crystal lies 20 meV per atom above another structure of this formula, one from our own calculations in space group R-3m."]}, "run_times": {"this_property": ["Our DFT code, r²SCAN single point with density of states (20 atoms, 4×4×4 k-mesh, 648-point k-mesh for the density of states): 58 s on 16 vCPUs (Intel Xeon)."]}}